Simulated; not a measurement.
{"formula": "W2CrMn5B2", "space_group": "P4/mbm", "property": "plasma frequency and Fermi velocity", "method": {"name": "r²SCAN", "program": "The DFT code and BoltzTraP2 26.3.1", "known_error": "In our tests on 28 metals, its plasma frequencies missed the measured ones by 13% in the median and were mostly too high, most of all in the magnets Fe and FeSn, at 1.7 and 2.6 times the measured."}, "notes": ["BoltzTraP2 interpolated the bands from 656 irreducible k-points. The sums over the Fermi surface are at 300 K, without spin–orbit coupling, averaged over magnetic domains. The plasma frequency is Drude's, unscreened. All electrons are taken to have one mean free path λ, which isn't calculated. Correlations that make electrons heavier are left out.", "These are the figures of the magnetic order that is given, and can change much with that order.", "The remaining notes are on the crystal's structure and ground state.", "r²SCAN puts the magnetic metals Cr, Fe and Co too low in energy beside many of their compounds, so one that has been made can seem unstable, most of all where that element is among its competing phases.", "r²SCAN can give a metal moments that are too large, or that the real one lacks, and can choose the wrong order."], "caution": "The crystal's structure or ground state is in some doubt; see the notes after the results.", "values": {"plasma_frequency_eV": 2.62, "rms_fermi_velocity_1e5_m_per_s": 2.25, "resistivity_times_mean_free_path_1e-16_ohm_m2": 17.8, "lowest_plasma_frequency_eV": 1.67, "highest_plasma_frequency_eV": 3.87, "resistivity_times_mean_free_path_along_best_axis_1e-16_ohm_m2": 9.24, "resistivity_times_mean_free_path_along_worst_axis_1e-16_ohm_m2": 33.0}, "structure": {"cell": {"a": 8.478, "c": 3.116}, "sites": [["W", "4g", 0.173, 0.673, 0], ["Cr", "2a", 0, 0, 0], ["Mn", "2c", 0, 0.5, 0.5], ["Mn", "8j", 0.0669, 0.213, 0.5], ["B", "4g", 0.3811, 0.8811, 0]], "relaxed_in": "r²SCAN", "starting_structure": "a calculated one from the Alexandria database"}, "ground_state": {"method": "r²SCAN", "program": "dft", "energy_above_hull_meV_per_atom": 134, "magnetic_order": "antiferromagnetic", "kind_of_order_is_decided_in_this_method": false}, "notes_on_the_results": {"notes": ["The plasma frequency is 1.67 eV in the ab plane and 3.87 along c, with a root mean square of 2.62. On their own k-mesh, these sums have 0.58 states per eV and atom at the Fermi level.", "The resistivity times λ is 33.0 × 10⁻¹⁶ Ω m² in the ab plane and 9.24 along c, with a harmonic mean of 17.8.", "The remaining notes are on the crystal's structure and ground state.", "The magnetic order is undecided, since the lowest states are too close to rank with confidence."]}, "run_times": {"this_property": ["r²SCAN single point with band energies, 6 runs (20 atoms, 400 k-points, spin-polarised): from 41 s (bands at 100 k-points) to 2.4 min (bands at 320 k-points) on 16 vCPUs, summing to 9.1 min.", "BoltzTraP2, band interpolation and Boltzmann transport, 3 runs (20 atoms, 26 bands): from 5 s (100 irreducible k-points) to 7 s (656 irreducible k-points) on 4 vCPUs (Intel Xeon), summing to 18 s.", "Together these used 2.4 vCPU-hours."]}}